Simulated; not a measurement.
{"formula": "Ca3PdN", "space_group": "Pm-3m", "property": "relaxed structure and formation energy", "method": {"name": "r²SCAN", "program": "dft", "known_error": "On compounds other than oxides and halides in our tests, it missed measured formation enthalpies by 0.06 eV per atom and volumes by 1.6% on average. Its competing phases and elements may have used any of our builds. Put on one zero, their energies agreed within 0.13 meV per atom in nine of ten, but about one magnetic run in fifty ended in another state."}, "notes": ["A learned potential took the relaxation's first steps, and DFT finished it. No distortion of lower symmetry was looked for, except any that an order of spins or orbitals brings, so the crystal may be unstable against one.", "The hull is built from a list of measured and predicted phases of these elements, in the same method. Most of those were relaxed by a learned potential and then loosely by DFT, which in a few left the potential's cell as it was.", "In our tests the cohesive energies of 22 transition metals missed by 0.4 eV per atom on average, and a compound carries its elements' errors in proportion.", "The states at the Fermi level are averaged over about 0.1 eV.", "The formation energy is relative to fcc Ca, fcc Pd (ferromagnetic in r²SCAN, unlike the real metal; the moments lower that metal by about 10 meV per Pd atom) and N₂ molecules.", "Our list of phases has no other structure of this formula, so none was compared."], "structure": {"cell": {"a": 4.776}, "sites": [["Ca", "3c", 0, 0.5, 0.5], ["Pd", "1a", 0, 0, 0], ["N", "1b", 0.5, 0.5, 0.5]], "relaxed_in": "r²SCAN", "before_relaxation": {"source": "a calculated one, made by putting other elements into a structure from the Materials Project or the Crystallography Open Database and relaxing it with the learned potential PET-OMat", "space_group": "Pm-3m", "cell": {"a": 4.808}, "sites": [["Ca", "3c", 0, 0.5, 0.5], ["Pd", "1a", 0, 0, 0], ["N", "1b", 0.5, 0.5, 0.5]]}}, "values": {"formation_energy_eV_per_atom": -0.748, "energy_above_hull_meV_per_atom": 58, "cohesive_energy_eV_per_atom": 3.78, "band_gap_eV": 0.0, "states_at_fermi_level_per_eV_per_atom": 0.47, "unenhanced_sommerfeld_coefficient_mJ_per_K2_per_mol_of_atoms": 1.11, "density_g_per_cm3": 3.67, "volume_Å3_per_atom": 21.79, "magnetic_order": "none", "dimensions_of_bonding": 3, "is_polar": false, "nearest_neighbours_Å": {"Ca–N": 2.39, "Ca–Pd": 3.38}, "neighbours": {"Ca": "2 N at 2.39 Å (180° apart), 8 Ca at 3.38 Å and 4 Pd at 3.38 Å", "Pd": "12 Ca at 3.38 Å [cuboctahedron]", "N": "6 Ca at 2.39 Å [NCa₆ octahedron]"}, "lowest_mixture_of_other_formulas": [{"formula": "Ca2N", "space_group": "R-3m", "share_of_atoms": 0.6, "formation_energy_eV_per_atom": -0.897, "structure_is_from": "the Materials Project"}, {"formula": "CaPd", "space_group": "Cmcm", "share_of_atoms": 0.4, "formation_energy_eV_per_atom": -0.67, "structure_is_by_analogy": true}], "energy_above_that_mixture_meV_per_atom": 58}, "notes_on_the_results": {"notes": ["No moments survive from a start with parallel spins."]}, "run_times": {"relaxation_and_ground_state": ["The learned potential PET-MAD, first guess at the structure, which DFT may not use (5 atoms): 11 s on 4 vCPUs (AMD EPYC).", "r²SCAN single point, 4 runs (5 atoms): from 6 s (500 k-points, light settings) to 9 s (500 k-points, spin-polarised, light settings) on 4 vCPUs (AMD EPYC), summing to 31 s.", "r²SCAN relaxation (5 atoms, 500 k-points, 4 steps): 10 s on 4 vCPUs (AMD EPYC).", "r²SCAN single point with band energies (5 atoms, 500 k-points, bands at 85 k-points): 12 s on 4 vCPUs (AMD EPYC).", "Together these used 4.3 vCPU-minutes."]}}